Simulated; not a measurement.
{"formula": "Li2NiAlO4", "space_group": "P2/m", "property": "effective masses", "method": {"name": "r²SCAN+U without spin–orbit coupling or phonons, as the bare bands' conductivity masses, averaged over each edge's carriers at 300 K", "program": "The DFT code and BoltzTraP2 26.3.1"}, "notes": ["A carrier's mass is the harmonic mean over directions.", "The distance to the next band is the least at one k-point, among the states within 0.1 eV of the edge.", "The moments are held in their order, which a real crystal may have lost at 300 K. Another order, even of nearly the same energy, can halve or double a heavy mass.", "These masses can depend strongly on the U, and with the same U two codes differed by a quarter in one of our tests. Real carriers in such a crystal may hop as small polarons, which are left out.", "The remaining notes are on the crystal's structure and ground state.", "In our tests on oxides of divalent Mn or Ni, the gap in r²SCAN with a U was mostly too narrow, by up to 1.8 eV.", "r²SCAN+U can choose the wrong magnetic order, or give one to a crystal that really has none."], "caution": "Some of these results are doubtful; see the notes after them.", "structure": {"cell": {"a": 4.882, "b": 5.677, "c": 5.006, "beta": 109.17}, "sites": [["Li", "1d", 0.5, 0, 0], ["Li", "1e", 0.5, 0.5, 0], ["Li", "2i", 0, 0.2556, 0], ["Ni", "1c", 0, 0, 0.5], ["Ni", "1f", 0, 0.5, 0.5], ["Al", "2l", 0.5, 0.2531, 0.5], ["O", "2m", 0.2556, 0, 0.2877], ["O", "2n", 0.2826, 0.5, 0.2708], ["O", "4o", 0.2491, 0.2319, 0.7193]], "relaxed_in": "r²SCAN+U (U = 2.4 eV on Ni)", "starting_structure": "a calculated one from the Alexandria database"}, "values": {"electron_mass_mₑ": 4.8, "electron_masses_by_direction_mₑ": {"along b": 3.3, "at 7° from [101]": 3.8, "at 8° from [10−1]": 18}, "electron_density_of_states_mass_mₑ": 6.3, "effective_density_of_conduction_states_at_300_K_per_cm3": 4e+20, "distance_to_the_next_conduction_band_of_its_spin_eV": 0.03, "hole_mass_mₑ": 8.3, "hole_masses_by_direction_mₑ": {"along b": 6.0, "at 9° from a": 6.6, "at 9° from the normal to the ab plane": 22}, "hole_density_of_states_mass_mₑ": 9.7, "effective_density_of_valence_states_at_300_K_per_cm3": 7.6e+20, "distance_to_the_next_valence_band_of_its_spin_eV": 0.03}, "ground_state": {"method": "r²SCAN+U", "program": "dft", "energy_above_hull_meV_per_atom": 0, "magnetic_order": "antiferromagnetic"}, "notes_on_the_results": {"notes": ["The gap of these bands, 1.32 eV, is well under HSE06's, 2.40, but HSE06 can overstate the gaps of such compounds, so either may be the nearer.", "The magnetic cell is twice as large as the crystal's primitive cell. That folds the bands, so the next band can be the same one, brought from another wavevector.", "The remaining notes are on the crystal's structure and ground state.", "The starting structure has space group P2/m with 8 atoms in the primitive cell.", "The search for the ground state also went on from the structure and moments of another calculation of this crystal, which had ended lower than its usual starts, and whose times aren't counted here. That calculation began from its own structure, in space group P2/m, which may have been a measured one."], "on_the_method": {"known_error": "We have no test on magnets or on bands as narrow as its electrons' and holes', whose masses depend strongly on the functional and the U, and whose real carriers often hop as small polarons."}}, "run_times": {"this_property": ["r²SCAN+U single point with band energies, 2 runs (32 atoms, 144 k-points, spin-polarised): 1.7 min (bands at 63 k-points) and 1.8 min (bands at 1 k-point) on 4 vCPUs (Intel Xeon).", "r²SCAN+U single point with band energies, 4 runs (32 atoms, 144 k-points, spin-polarised): from 73 s (bands at 292 k-points) to 2.6 min (bands at 320 k-points) on 16 vCPUs (Intel Xeon), summing to 7.3 min.", "BoltzTraP2, band interpolation and Boltzmann transport (32 atoms, 12 bands, 416 irreducible k-points): 13 s on 4 vCPUs (AMD EPYC).", "Together these used 2.2 vCPU-hours."]}}